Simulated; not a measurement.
{"formula": "Mo3Al8", "space_group": "C2/m", "property": "vacancy", "of": {"defect": "Al vacancy", "site": ["Al", "4i", 0.4603, 0, 0.1795], "charge": 0}, "method": {"name": "r²SCAN supercell, relaxed in a fixed cell", "program": "dft", "known_error": "In 25 pure metals the vacancy's energy was 0.3 eV from the measured one on average and up to 1.1 eV off; no alloy or metallic compound was checked, and of magnetic compounds only two oxides, whose O vacancies were 0.3 and 0.9 eV too high."}, "notes": ["It is in a supercell of 66 atoms that repeats every 9.9 Å.", "In the compound the chemical potential of Al is at most its element's, and wherever it is lower, the vacancy costs less by as much.", "An element's sites are numbered in the order in which the structure lists them."], "caution": "Some of these results are doubtful; see the notes after them.", "values": {"formation_energy_with_its_atom_put_in_its_element_eV": 2.5, "the_same_with_no_atom_moved_eV": 2.95, "element_as": "fcc Al (space group Fm-3m)", "change_of_net_moment_muB": null}, "structure": {"cell": {"a": 9.175, "b": 3.632, "c": 10.026, "beta": 100.91}, "sites": [["Mo", "2a", 0, 0, 0], ["Mo", "4i", 0.0947, 0, 0.6595], ["Al", "4i", 0.1865, 0, 0.2777], ["Al", "4i", 0.2724, 0, 0.9098], ["Al", "4i", 0.3681, 0, 0.5417], ["Al", "4i", 0.4603, 0, 0.1795]], "relaxed_in": "r²SCAN", "starting_structure": "a calculated one from the Materials Project"}, "ground_state": {"method": "r²SCAN", "program": "dft", "energy_above_hull_meV_per_atom": 0, "magnetic_order": "none"}, "notes_on_the_results": {"notes": ["Of the sites that DFT relaxed, the cheapest is Al4.", "Relaxing moves the nearest atoms: 4 Mo by 0.05 Å outwards on average; 8 Al by 0.07 Å inwards on average.", "A learned potential (PET-OMat) gave DFT its first guesses, and found no other low minimum by pushing the atoms around this vacancy. Also relaxed: Al2, 0.09 eV higher (its largest move is Mo's 0.26 Å); Al1, 0.22 eV higher (its largest move is Al's 0.19 Å); Al3, 0.72 eV higher (its largest move is Al's 0.20 Å).", "It came out with a moment of 1.9 μB, which isn't settled, since r²SCAN gives false moments to some non-magnetic metals.", "The remaining notes are on the crystal's structure and ground state.", "The ground state's bands, in r²SCAN, touch or overlap only slightly, and that functional can close a real gap."]}, "run_times": {"this_property": ["The learned potential PET-OMat, relaxations of a supercell with a vacancy (65 atoms, 4 defect positions): 25 s on 16 vCPUs (Intel Xeon).", "r²SCAN relaxation in a fixed cell, 7 runs (18 k-points): from 4.5 min (66 atoms, 6 steps) to 5.3 min (65 atoms, 5 steps) on 16 vCPUs, summing to 34 min.", "r²SCAN single point, 15 runs: from 27 s (65 atoms, 18 k-points) to 2.4 h (65 atoms, 160 k-points, spin-polarised) on 16 vCPUs, summing to 2.9 h.", "r²SCAN single point (11 atoms, 108 k-points): 19 s on 4 vCPUs (Intel Xeon).", "Together these used 55 vCPU-hours.", "Its runs, timed or not, include those on the perfect crystal, but not any shared ones behind its element's energy."]}}